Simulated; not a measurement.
{"formula": "CrTa2O6", "space_group": "P2_1/c", "property": "altermagnetism and spin splitting", "method": {"name": "r²SCAN+U (U = 1 eV on Cr)", "program": "dft", "known_error": "Its classing of a given order agreed with a second analysis for all 137 antiferromagnets in our tests, and r²SCAN overstated the largest splitting by 40% in the one metal that we set against photoemission (Yang et al., arXiv:2405.12575)."}, "notes": ["A mean splitting is over a k-mesh with points where symmetry allows no splitting, which in our tests made it typically 5% too low, and can hide most of a small one.", "The remaining notes are on the crystal's structure and ground state.", "In our tests on oxides, the gap in r²SCAN with a U missed measured ones by 0.5 eV on average, and was about as often too wide as too narrow.", "r²SCAN+U can choose the wrong magnetic order, or give one to a crystal that really has none."], "caution": "The crystal's structure or ground state is in some doubt; see the notes after the results.", "values": {"is_altermagnet": true, "largest_spin_moment_within_a_sphere_μB": 3.07, "wave_type": "d", "mean_splitting_in_the_top_1_eV_of_filled_states_eV": 0.024, "mean_splitting_in_the_bottom_1_eV_of_empty_states_eV": 0.051, "largest_splitting_in_those_filled_states_eV": 0.091, "is_clearly_below_other_sorts_of_order": true, "best_other_order_less_best_altermagnet_meV_per_magnetic_atom": 1.2}, "structure": {"cell": {"a": 4.748, "b": 4.756, "c": 10.319, "beta": 116.14}, "sites": [["Cr", "2a", 0, 0, 0], ["Ta", "4e", 0.3322, 0.0163, 0.3326], ["O", "4e", 0.0266, 0.1867, 0.8264], ["O", "4e", 0.3103, 0.6893, 0.9989], ["O", "4e", 0.3913, 0.226, 0.1839]], "relaxed_in": "r²SCAN+U (U = 1 eV on Cr)", "starting_structure": "a calculated one from the Materials Project"}, "ground_state": {"method": "r²SCAN+U", "program": "dft", "energy_above_hull_meV_per_atom": 22, "magnetic_order": "antiferromagnetic"}, "notes_on_the_results": {"notes": ["In the calculated order, spins are parallel out to 4.75 Å, and opposed in all of the Cr–Cr pairs at 5.68 Å and in all at 5.76 Å. The real crystal's pattern can be another.", "It is an altermagnet, of d-wave type. No translation or inversion takes one spin's atoms to the other's, but a twofold screw rotation does. So the two spins' bands are split, with a sign that changes across two surfaces through Γ. Of the orders that were searched, the best that isn't an altermagnet lies 1.2 meV per Cr higher. That compares the best order of each sort on the structure and k-points of the search's rougher runs, and so leaves out what each gains by relaxing. An order that alternates from cell to cell is no altermagnet. For each of the 7 distinct ways to double the cell, the one that is most like this order was also run, with no atom moved from this order's own relaxed structure. The lowest of those, which alternates across the (001) planes, lies 1.4 meV per Cr higher. The energy that is given for the best other order counts the lowest of the doubled cells too.", "The splittings leave out spin–orbit coupling, and are between each band and the same band of the other spin at its k-point. The largest splitting found in the top 1 eV of the filled states is 0.091 eV, between −0.42 and −0.33 eV from the valence top, at a point near k = (0.38, 0.38, −0.13). Bands are paired in order of energy, which understates a splitting where they cross. Here k is in the reciprocal axes of the conventional cell.", "The remaining notes are on the crystal's structure and ground state.", "The lowest calculated mixture of competing phases rests on the fitted energy of Cr, with which that metal's compounds are usually off by 0.1 eV for each of its atoms, and seldom by over 0.3. Alloys and other metal-rich compounds of Cr are left out in r²SCAN+U, and one of them might lower the mixture."]}, "run_times": {"this_property": ["r²SCAN+U single point, 8 runs (spin-polarised): from 16 s to 44 s (both of those: 36 atoms, 48 k-points) on 16 vCPUs (AMD EPYC), summing to 4.2 min."]}}